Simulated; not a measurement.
{"material": "amorphous SiO₂/largely crystalline HfO₂ with an oxide layer of 75% Ga and 25% Be", "family": "dipole layers between amorphous silica and largely crystalline hafnia", "design": {"dopant": "Be", "codopant": "Ga", "share": 75}, "added_cations_1e14_per_cm2": {"Be": 1.81, "Ga": 5.44}, "method": "Learned potentials made this structure. NEP89 quenched the two films, and PET-MAD relaxed them, and then, with every mass set to 25 u, melted the middle of the stack at 5000 K, held it at 3200 K for 4.5 ps, cooled it to 1400 K in 9 ps and then to 100 K, and relaxed it. r²SCAN at 500 eV (PAW, Γ point, dipole correction) then relaxed it for up to 12 steps, towards 0.12 eV/Å. Atoms tagged 0 stayed where the potentials put them, and those tagged 2 moved as one body. The undoped stacks' and crystalline oxides' values were calculated beforehand in the DFT code, with the same PAW files. A threshold shift is the vacuum step of a blank, which is the same stack with a layer of HfO₂, less this stack's.", "check_against_measurements": "This method missed its check: for six elements, differences between mean shifts were 0.32 V off, where 0.25 was allowed and predicting no change gives 0.44. That supports a large change's direction, and not its size. The other quantities are unchecked. No measured shift was compared for Be. No measured shift was compared for Ga.", "limits": "There is no silicon channel, gate metal or fixed charge, and the layer was put at the interface by hand. The potentials have no explicit long-range electrostatics. PET-MAD's energies favour large dipoles more than r²SCAN's do, so it probably exaggerates differences between layers. The slab's free faces can set its gap. The melt's height is fixed by an assumed volume for each oxide, which the added thickness mostly repeats.", "note": "This is one small glass. Its step scatters from glass to glass by 0.6 to 1.2 V, depending on the layer, so only the mean of many is a prediction. A state's shares are as the DFT code divides it among the atoms, and another division would give other shares.", "zero_of_the_shifts": "The blank only adds HfO₂ to HfO₂, which should shift nothing, yet its vacuum step lies 0.26 ± 0.05 V from that of the stack with no layer, for an unknown cause. So the zero of these shifts is unsure by about that much, and those from the blank were mostly more negative than the measured ones.", "threshold_shift_of_all_cells_V": {"mean": 0.163, "standard_error": 0.08, "cells": 128, "mean_from_the_stack_with_no_layer": 0.428}, "r2SCAN": {"vacuum_step_hafnia_less_silica_eV": -1.125, "slab_gap_eV": 3.497, "highest_filled_state_shares": {"O": 0.96, "Si": 0.0, "Hf": 0.04, "Ga": 0.0, "Be": 0.0}, "lowest_empty_state_shares": {"O": 0.52, "Si": 0.02, "Hf": 0.28, "Ga": 0.17, "Be": 0.01}, "threshold_shift_V": 0.023, "largest_force_left_eV_per_angstrom": 0.11, "dopants": {"Be": {"effective_coordination_number": 2.95, "oxygen_bond_angstrom": 1.551, "share_of_its_oxygens_on_Si": 0.33, "share_of_its_oxygens_on_Hf": 0.67}, "Ga": {"effective_coordination_number": 4.63, "oxygen_bond_angstrom": 1.925, "share_of_its_oxygens_on_Si": 0.24, "share_of_its_oxygens_on_Hf": 0.81}}, "Si_O_Si_bridges": 42, "oxygens_on_one_Si": 12, "O_O_bonds": 0}, "structure_from_the_learned_potentials": {"cell_angstrom": [10.5, 10.5, 28.0], "elements": "O Si O Si O O Si Si O Si O Si O O O O Si O O O O Si Si O O O Si O O O O O Si O O O O Si O O O O Si O O Si Si Si O O O Si O O Si O O O O O O Si Si O O O O O Si Si Si Si O O O O O Hf O Hf O Hf O O O O Hf O O O Hf O O O Hf Hf O O O O O Hf O O O Hf O O O O O Hf Hf Hf Hf Hf Hf O O Hf O O O O Hf Hf O Hf O O Hf O Hf O O O O Hf Hf Hf O O O O Ga O O O Ga O O Ga Be O O O Ga O Be Ga O Ga O", "tags": "1100011110000011101010000110011010101000100101000000110010011111111111001212111211112212122112111112212212221221121221222122121222221111221212111111111111111111111", "positions_angstrom": [[3.383, 9.932, 13.768], [7.2, 3.859, 10.568], [5.775, 4.204, 5.382], [0.482, 7.724, 6.026], [7.397, 4.171, 7.392], [2.862, 3.398, 9.648], [5.481, 9.286, 10.861], [3.031, 8.409, 13.982], [6.841, 3.519, 12.166], [7.151, 4.893, 5.946], [1.87, 5.605, 8.261], [2.647, 4.184, 8.272], [4.549, 8.046, 6.284], [10.038, 4.964, 7.257], [6.912, 2.683, 9.498], [8.765, 4.156, 10.603], [6.345, 6.711, 9.66], [0.224, 9.252, 5.481], [7.732, 7.532, 9.342], [6.677, 8.81, 7.396], [6.391, 5.206, 10.227], [1.114, 0.074, 5.934], [10.056, 5.0, 5.626], [2.691, 8.866, 8.187], [0.391, 0.531, 7.302], [10.15, 4.759, 12.64], [2.944, 3.636, 11.208], [0.072, 7.45, 7.601], [1.223, 1.496, 5.153], [10.348, 5.949, 9.897], [0.08, 0.228, 12.028], [8.544, 4.627, 5.122], [2.553, 9.63, 9.611], [0.797, 4.043, 5.146], [1.791, 2.951, 12.093], [3.434, 2.932, 5.437], [6.653, 9.886, 9.836], [5.918, 7.465, 6.915], [4.088, 4.281, 7.536], [10.306, 6.548, 5.144], [3.194, 7.519, 12.646], [8.363, 1.619, 7.487], [0.286, 5.98, 8.282], [9.998, 2.31, 13.546], [2.669, 10.062, 5.987], [5.385, 3.939, 12.847], [9.507, 0.617, 8.11], [7.537, 9.067, 8.742], [5.611, 6.534, 8.207], [2.092, 7.518, 5.974], [8.942, 9.605, 8.214], [4.738, 3.371, 6.34], [8.867, 10.341, 14.14], [9.91, 0.931, 9.662], [7.131, 2.637, 7.877], [1.788, 3.089, 7.399], [7.504, 5.076, 14.316], [5.706, 2.26, 7.11], [6.842, 6.506, 5.978], [4.968, 5.52, 12.827], [3.987, 9.592, 10.312], [10.146, 0.717, 13.477], [3.386, 5.928, 12.685], [5.58, 7.648, 10.743], [2.858, 5.27, 11.311], [1.108, 9.105, 10.269], [5.661, 9.923, 12.31], [2.036, 0.705, 9.873], [0.595, 0.178, 10.486], [9.508, 5.471, 11.245], [1.808, 2.898, 5.762], [3.081, 8.616, 6.622], [3.541, 0.748, 16.635], [2.05, 9.001, 22.874], [9.354, 9.118, 17.01], [5.55, 8.999, 22.87], [3.152, 5.784, 17.158], [0.353, 9.572, 18.454], [9.011, 5.738, 19.183], [3.801, 2.601, 22.436], [7.904, 2.611, 15.037], [2.447, 7.555, 16.725], [5.523, 10.469, 19.077], [0.399, 1.414, 17.351], [3.803, 4.071, 21.046], [7.302, 4.069, 21.055], [3.865, 4.38, 18.292], [2.059, 6.558, 22.819], [1.234, 7.788, 18.607], [0.3, 4.074, 21.058], [7.299, 2.597, 22.441], [9.115, 10.281, 19.261], [1.364, 9.492, 16.672], [9.049, 6.557, 22.826], [5.73, 7.952, 16.178], [1.11, 2.425, 19.008], [5.255, 3.544, 14.411], [0.475, 6.404, 16.674], [1.965, 4.829, 19.29], [2.054, 3.749, 22.866], [7.304, 1.344, 20.855], [7.258, 0.674, 15.196], [3.808, 6.599, 20.86], [0.292, 1.348, 20.86], [8.497, 6.559, 11.922], [5.553, 5.188, 21.343], [0.298, 9.319, 21.061], [7.303, 6.597, 20.864], [9.518, 7.07, 14.688], [3.799, 9.319, 21.054], [9.048, 3.748, 22.874], [0.407, 5.906, 18.644], [1.25, 3.683, 13.824], [3.801, 7.85, 22.447], [7.329, 9.984, 18.309], [0.3, 7.852, 22.454], [9.05, 5.189, 21.35], [2.874, 2.647, 18.38], [5.551, 1.305, 22.806], [7.3, 7.849, 22.45], [3.799, 1.344, 20.855], [7.982, 1.204, 17.107], [7.302, 9.316, 21.056], [5.552, 6.555, 22.82], [10.27, 8.871, 15.315], [0.298, 2.601, 22.444], [3.972, 8.584, 17.569], [5.551, 10.433, 21.337], [0.302, 6.6, 20.869], [9.048, 9.0, 22.878], [2.048, 10.436, 21.343], [5.548, 3.747, 22.867], [7.144, 6.004, 18.501], [4.982, 3.395, 16.826], [6.427, 9.866, 16.458], [10.375, 3.774, 18.154], [2.048, 1.309, 22.811], [9.048, 10.436, 21.344], [9.101, 2.922, 16.806], [2.053, 5.19, 21.344], [7.748, 4.28, 17.243], [9.046, 1.306, 22.817], [5.535, 5.097, 19.207], [6.948, 7.97, 18.103], [6.362, 4.378, 15.798], [6.079, 6.042, 16.652], [1.603, 8.029, 14.714], [2.358, 2.454, 15.07], [8.772, 3.825, 13.781], [5.418, 0.982, 14.496], [10.09, 4.268, 15.268], [3.832, 10.322, 18.258], [4.784, 10.459, 13.42], [6.82, 7.937, 14.547], [3.962, 7.713, 15.166], [2.483, 5.214, 13.858], [4.25, 2.198, 15.543], [2.045, 0.111, 19.131], [10.162, 5.876, 15.49], [7.927, 6.791, 13.669], [4.344, 3.136, 11.891], [1.768, 0.865, 16.057], [0.699, 0.2, 14.605]]}, "structure_after_r2SCAN": {"cell_angstrom": [10.5, 10.5, 28.0], "elements": "O Si O Si O O Si Si O Si O Si O O O O Si O O O O Si Si O O O Si O O O O O Si O O O O Si O O O O Si O O Si Si Si O O O Si O O Si O O O O O O Si Si O O O O O Si Si Si Si O O O O O Hf O Hf O Hf O O O O Hf O O O Hf O O O Hf Hf O O O O O Hf O O O Hf O O O O O Hf Hf Hf Hf Hf Hf O O Hf O O O O Hf Hf O Hf O O Hf O Hf O O O O Hf Hf Hf O O O O Ga O O O Ga O O Ga Be O O O Ga O Be Ga O Ga O", "tags": "1100011110000011101010000110011010101000100101000000110010011111111111001212111211112212122112111112212212221221121221222122121222221111221212111111111111111111111", "positions_angstrom": [[3.593, 10.113, 13.739], [7.308, 3.9, 10.534], [5.775, 4.204, 5.382], [0.482, 7.724, 6.026], [7.397, 4.171, 7.392], [2.885, 3.431, 9.658], [5.523, 9.323, 10.836], [3.307, 8.565, 13.891], [7.004, 3.586, 12.137], [7.151, 4.893, 5.946], [1.87, 5.605, 8.261], [2.647, 4.184, 8.272], [4.549, 8.046, 6.284], [10.038, 4.964, 7.257], [6.975, 2.701, 9.502], [8.867, 4.227, 10.534], [6.364, 6.725, 9.646], [0.224, 9.252, 5.481], [7.751, 7.534, 9.322], [6.677, 8.81, 7.396], [6.459, 5.226, 10.212], [1.114, 0.074, 5.934], [10.056, 5.0, 5.626], [2.691, 8.866, 8.187], [0.391, 0.531, 7.302], [10.301, 4.843, 12.565], [3.103, 3.768, 11.183], [0.072, 7.45, 7.601], [1.223, 1.496, 5.153], [10.42, 6.028, 9.881], [0.295, 0.46, 11.975], [8.544, 4.627, 5.122], [2.606, 9.672, 9.581], [0.797, 4.043, 5.146], [1.975, 3.108, 12.111], [3.434, 2.932, 5.437], [6.68, 9.922, 9.807], [5.918, 7.465, 6.915], [4.088, 4.281, 7.536], [10.306, 6.548, 5.144], [3.449, 7.684, 12.544], [8.363, 1.619, 7.487], [0.286, 5.98, 8.282], [10.277, 2.455, 13.634], [2.669, 10.062, 5.987], [5.563, 4.061, 12.787], [9.507, 0.617, 8.11], [7.537, 9.067, 8.742], [5.611, 6.534, 8.207], [2.092, 7.518, 5.974], [8.942, 9.605, 8.214], [4.738, 3.371, 6.34], [9.143, 10.487, 14.079], [9.934, 0.958, 9.645], [7.131, 2.637, 7.877], [1.788, 3.089, 7.399], [7.743, 5.227, 14.253], [5.706, 2.26, 7.11], [6.842, 6.506, 5.978], [5.18, 5.648, 12.756], [4.032, 9.65, 10.292], [10.418, 0.874, 13.452], [3.612, 6.087, 12.593], [5.609, 7.684, 10.712], [3.08, 5.405, 11.227], [1.18, 9.188, 10.304], [5.779, 9.978, 12.258], [2.094, 0.756, 9.725], [0.683, 0.273, 10.423], [9.606, 5.534, 11.208], [1.808, 2.898, 5.762], [3.081, 8.616, 6.622], [3.888, 0.878, 16.536], [2.456, 9.129, 22.73], [9.702, 9.254, 16.922], [5.956, 9.127, 22.726], [3.518, 5.908, 17.02], [0.735, 9.722, 18.339], [9.399, 5.874, 19.05], [4.206, 2.73, 22.292], [8.116, 2.794, 14.971], [2.785, 7.676, 16.604], [5.911, 10.599, 18.952], [0.771, 1.505, 17.261], [4.209, 4.199, 20.901], [7.708, 4.198, 20.91], [4.232, 4.531, 18.199], [2.464, 6.686, 22.674], [1.609, 7.926, 18.48], [0.705, 4.202, 20.914], [7.705, 2.725, 22.297], [9.507, 10.433, 19.136], [1.712, 9.607, 16.545], [9.455, 6.685, 22.682], [6.041, 8.105, 16.11], [1.476, 2.556, 18.87], [5.455, 3.703, 14.353], [0.801, 6.577, 16.546], [2.348, 4.99, 19.152], [2.459, 3.878, 22.722], [7.71, 1.473, 20.71], [7.542, 0.828, 15.109], [4.214, 6.728, 20.716], [0.698, 1.476, 20.716], [8.624, 6.648, 11.864], [5.958, 5.317, 21.198], [0.703, 9.448, 20.916], [7.709, 6.726, 20.719], [9.771, 7.208, 14.593], [4.204, 9.447, 20.909], [9.454, 3.877, 22.73], [0.783, 6.049, 18.521], [1.511, 3.833, 13.849], [4.207, 7.979, 22.303], [7.723, 10.122, 18.19], [0.706, 7.981, 22.31], [9.456, 5.318, 21.206], [3.229, 2.802, 18.247], [5.957, 1.434, 22.662], [7.706, 7.978, 22.306], [4.205, 1.473, 20.71], [8.338, 1.346, 16.992], [7.708, 9.445, 20.912], [5.957, 6.683, 22.676], [10.579, 8.989, 15.218], [0.704, 2.73, 22.3], [4.328, 8.713, 17.45], [5.957, 10.561, 21.193], [0.708, 6.728, 20.724], [9.454, 9.129, 22.734], [2.454, 10.565, 21.199], [5.953, 3.876, 22.723], [7.522, 6.154, 18.381], [5.352, 3.51, 16.772], [6.761, 10.016, 16.372], [10.741, 3.904, 18.021], [2.454, 1.438, 22.667], [9.454, 10.565, 21.2], [9.419, 3.083, 16.722], [2.459, 5.318, 21.2], [8.086, 4.43, 17.161], [9.452, 1.435, 22.673], [5.922, 5.243, 19.08], [7.323, 8.115, 17.984], [6.663, 4.508, 15.716], [6.416, 6.192, 16.55], [1.889, 8.138, 14.595], [2.657, 2.603, 15.018], [9.009, 3.976, 13.728], [5.697, 1.126, 14.402], [10.355, 4.454, 15.207], [4.221, 10.45, 18.15], [4.998, 10.616, 13.376], [7.094, 8.132, 14.454], [4.279, 7.884, 15.044], [2.699, 5.392, 13.772], [4.56, 2.347, 15.489], [2.448, 0.225, 19.002], [10.438, 6.049, 15.402], [8.152, 6.938, 13.617], [4.516, 3.266, 11.83], [2.121, 0.954, 15.935], [1.001, 0.315, 14.518]]}, "run_times": ["melt and quench of 2 cells with the learned potential PET-MAD, 64 runs (163 atoms): 2,956 to 6,486 s each on 4 vCPUs (AMD EPYC).", "r²SCAN relaxation, 128 runs (163 atoms): 114 to 1,093 s each on 16 vCPUs (AMD EPYC, Intel Xeon).", "HSE06 single point, 4 runs (163 atoms): 380 to 1,127 s each on 16 vCPUs (AMD EPYC, Intel Xeon)."]}